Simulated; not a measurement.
{"formula": "RuHBrCl6", "space_group": "C2", "property": "Bader charges", "method": {"name": "r²SCAN+rVV10, with Bader's analysis of the density", "program": "our DFT code", "known_error": "In our tests on over 100 crystals, our DFT code's and VASP's mean charges of an element differed by 0.01 e in the median, and by about 0.3 e at most, in perchlorates, where our DFT code's match a calculation with all the electrons."}, "notes": ["Sites are numbered by element in the order of the structure's list, and are given only where an element's atoms differ by 0.05 e or more.", "A Bader charge is not an oxidation state: in a salt it's usually smaller, and in an alloy it also counts how the atoms share the space.", "Our own script averages the atoms' charges, and gives any maximum of the density on a bond between two like atoms of a non-metal or metalloid to those atoms.", "The remaining notes are on the crystal's structure and ground state.", "Without a U, the gap in r²SCAN+rVV10 of a compound with moments on an open d shell can be several times too narrow.", "r²SCAN+rVV10 can choose the wrong magnetic order, or give one to a crystal that really has none."], "caution": "The crystal's structure or ground state is in some doubt; see the notes after the results.", "structure": {"cell": {"a": 6.05, "b": 10.534, "c": 7.187, "beta": 91.69}, "sites": [["Ru", "2a", 0, 0, 0], ["H", "2a", 0, 0.4937, 0], ["Br", "2b", 0, 0.8404, 0.5], ["Cl", "4c", 0.1313, 0.1452, 0.8012], ["Cl", "4c", 0.1403, 0.8322, 0.8146], ["Cl", "4c", 0.16, 0.4923, 0.8322]], "relaxed_in": "r²SCAN+rVV10", "starting_structure": "a calculated one from the Alexandria database"}, "values": {"mean_charges_e": {"Ru": 1.39, "H": 0.42, "Br": 0.2, "Cl": -0.34}, "charges_of_unlike_sites_e": {"Cl1": -0.36, "Cl2": -0.28, "Cl3": -0.36}, "mean_basin_volumes_Å3": {"Ru": 12.5, "H": 2.5, "Br": 33.4, "Cl": 27.3}}, "ground_state": {"method": "r²SCAN+rVV10", "program": "our DFT code", "energy_above_hull_meV_per_atom": 43, "magnetic_order": "antiferromagnetic"}, "notes_on_the_results": {"notes": ["The basins leave out 7% of the cell, where the density is under 0.001 electrons per bohr³.", "The remaining notes are on the crystal's structure and ground state.", "In its magnetic order, a distortion strains the crystal by up to 0.3% and shifts atoms by up to 0.08 Å, which is averaged out in the structure that is given.", "The ground state leaves out spin–orbit coupling, which is strong on Ru, and can change or remove the moments, and with them the order and any gap."]}, "run_times": {"this_property": ["Our DFT code, r²SCAN+rVV10 single point with Bader charges (18 atoms, 90 k-points, spin-polarised): 64 s on 16 vCPUs (Intel Xeon)."]}}